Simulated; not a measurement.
{"formula": "Fe2SnP", "space_group": "Pmmn", "property": "orbital make-up of the electronic states", "method": {"name": "r²SCAN, with Löwdin's projections of the states", "program": "our DFT code", "known_error": "In our tests on 61 crystals, our DFT code and VASP agreed within 0.05 eV on a centre and 1 point on a share nine times in ten, but another choice of orbitals often changes a share by 10 to 60% of itself, and typically moves a centre by 0.1 eV, or by 0.3 for an early metal's d and 0.7 for a metal's p."}, "notes": ["Our DFT code projects the states on free atoms' orbitals, made orthogonal by Löwdin's method, and our own script averages over energy, so counts and shares are approximate.", "A shell's centre is the mean energy of the middle 80% of its filled states, over all its element's atoms, and its marks are the means around their 10% and 90% points. Its count includes its share of the bonds, so a formally empty shell has one too.", "Energies are from the Fermi level, and states are counted down to −12 eV, or −17 for Sn 5s, Sn 5p and P 3p. A shell may have gaps between its marks, so its centre is a mean and needn't be a level. Weight in a distant band can pull a mark far out, and the centre too.", "Densities of states are of both spins, and are converged to about 5%, except beside narrow peaks and in dips. Those at the Fermi level are averaged over about 0.1 eV, so beside a steep edge they take in its tail.", "The rest of the states lies in shells that aren't named, such as most elements' outer s, or in no orbital, as between the atoms. Most metals' empty p shells aren't projected on, so their neighbours' counts and shares take in part of that weight.", "These states are calculated without spin–orbit coupling, which would split Sn 5p.", "The remaining notes are on the crystal's structure and ground state.", "r²SCAN puts the magnetic metals Cr, Fe and Co too low in energy beside many of their compounds, so one that has been made can seem unstable, most of all where that element is among its competing phases. r²SCAN puts grey tin, the reference for Sn, about 0.1 eV per atom too far below white tin, the metal (against the real difference in Mehl et al., arXiv:2010.07168). So a metal's formation energy can be about 0.1 eV too high for each Sn atom, as our fit to measured intermetallics also finds, with a wide scatter. That changes its energy above the hull only where elemental Sn is a competing phase.", "r²SCAN can give a metal moments that are too large, or that the real one lacks, and can choose the wrong order."], "structure": {"origin_choice": 2, "cell": {"a": 3.362, "b": 5.613, "c": 6.331}, "sites": [["Fe", "4e", 0.25, 0.0081, 0.1849], ["Sn", "2a", 0.25, 0.25, 0.5634], ["P", "2b", 0.25, 0.75, 0.9183]], "relaxed_in": "r²SCAN", "starting_structure": "a guess, made by putting other elements into another crystal's structure, and relaxing or resizing it with learned potentials"}, "values": {"filled_shells": {"Fe 3d": {"electrons_per_atom": 6.9, "centre_eV": -2.51, "lower_mark_eV": -4.9, "upper_mark_eV": -0.7}, "Sn 5s": {"electrons_per_atom": 1.5, "centre_eV": -7.58, "lower_mark_eV": -9.9, "upper_mark_eV": -3.4}, "Sn 5p": {"electrons_per_atom": 2.7, "centre_eV": -3.47, "lower_mark_eV": -8.0, "upper_mark_eV": -1.1}, "P 3p": {"electrons_per_atom": 3.7, "centre_eV": -4.83, "lower_mark_eV": -6.9, "upper_mark_eV": -1.9}}, "states_at_the_fermi_level_per_eV_per_atom": 0.48, "mean_states_per_eV_per_atom_in_ranges_from_the_fermi_level": {"−1.5 to 0 eV": 0.86, "−0.3 to 0 eV": 0.52, "0 to 0.3 eV": 0.4, "0 to 1.5 eV": 0.55}, "shares_at_the_fermi_level_percent": {"Fe 3d": 70, "Sn 5p": 10, "P 3p": 9, "Sn 5s": 2, "the rest": 8}, "states_at_the_fermi_level_per_eV_per_atom_of_its_element": {"Fe 3d": 0.67, "Sn 5s": 0.041, "Sn 5p": 0.2, "P 3p": 0.17}}, "ground_state": {"method": "r²SCAN", "program": "our DFT code", "energy_above_hull_meV_per_atom": 79, "magnetic_order": "antiferromagnetic"}, "notes_on_the_results": {"notes": ["Within 1.5 eV of the Fermi level the density of states, per eV and atom and averaged over about 0.1 eV, is highest (1.48) at −1.45 eV. It stays above half of that from −1.93 to −0.88 eV, which reaches beyond those 1.5 eV. Within 1.5 eV of the Fermi level it is lowest (0.30) at +0.35 eV."]}, "run_times": {"this_property": ["Our DFT code, r²SCAN single point with density of states (16 atoms, 231 k-points, 1,440-point k-mesh for the density of states, spin-polarised): 63 s on 16 vCPUs (AMD EPYC)."]}}